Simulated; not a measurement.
{"formula": "Na2B2S5", "space_group": "Pnma", "property": "electric field gradients and quadrupole couplings", "method": {"name": "r²SCAN", "program": "dft", "known_error": "In our tests on 74 crystals, 83 quadrupole couplings of various elements lay typically 10% from the measured ones, and within 25% four times in five, though small ones can be far off."}, "notes": ["The gradients are for atoms at rest. Vzz is the tensor's principal value of largest size. A coupling is the size of eQVzz/h, for the isotope's tabulated quadrupole moment Q (Stone, IAEA, INDC(NDS)-0833, 2021). A site's number counts its element's sites in the structure's order.", "The remaining notes are on the crystal's structure and ground state.", "The gap in r²SCAN is typically 20 to 30% too narrow, by our tests."], "caution": "Some of these results are doubtful; see the notes after them.", "values": {"sites": {"Na": {"Vzz_1e21_V_per_m2": 0.53, "asymmetry": 0.83, "isotope": "23Na", "quadrupole_coupling_size_MHz": 1.32, "highest_NQR_line_MHz": 0.733}, "B1": {"Vzz_1e21_V_per_m2": 2.25, "asymmetry": 0.5, "Vzz_axis": "along b", "isotope": "11B", "quadrupole_coupling_size_MHz": 2.21, "highest_NQR_line_MHz": 1.15}, "B2": {"Vzz_1e21_V_per_m2": 2.27, "asymmetry": 0.47, "Vzz_axis": "along b", "isotope": "11B", "quadrupole_coupling_size_MHz": 2.23, "highest_NQR_line_MHz": 1.15}, "S1": {"Vzz_1e21_V_per_m2": 9.22, "asymmetry": 0.43, "isotope": "33S", "quadrupole_coupling_size_MHz": 15.5, "highest_NQR_line_MHz": 7.97}, "S2": {"Vzz_1e21_V_per_m2": 9.13, "asymmetry": 0.78, "isotope": "33S", "quadrupole_coupling_size_MHz": 15.3, "highest_NQR_line_MHz": 8.4}, "S3": {"Vzz_1e21_V_per_m2": 23.1, "asymmetry": 0.57, "isotope": "33S", "quadrupole_coupling_size_MHz": 38.7, "highest_NQR_line_MHz": 20.4}, "S4": {"Vzz_1e21_V_per_m2": 24.7, "asymmetry": 0.47, "isotope": "33S", "quadrupole_coupling_size_MHz": 41.4, "highest_NQR_line_MHz": 21.5}, "S5": {"Vzz_1e21_V_per_m2": 9.36, "asymmetry": 0.59, "isotope": "33S", "quadrupole_coupling_size_MHz": 15.7, "highest_NQR_line_MHz": 8.3}}}, "structure": {"cell": {"a": 12.518, "b": 7.447, "c": 8.314}, "sites": [["Na", "8d", 0.1661, 0.004, 0.0016], ["B", "4c", 0.0147, 0.25, 0.2913], ["B", "4c", 0.1227, 0.25, 0.5941], ["S", "4c", 0.1492, 0.25, 0.3775], ["S", "4c", 0.2283, 0.25, 0.7361], ["S", "4c", 0.4049, 0.25, 0.0657], ["S", "4c", 0.4845, 0.25, 0.8449], ["S", "4c", 0.4935, 0.25, 0.4193]], "relaxed_in": "r²SCAN", "starting_structure": "a measured one from the Crystallography Open Database"}, "ground_state": {"method": "r²SCAN", "program": "dft", "energy_above_hull_meV_per_atom": 0, "magnetic_order": "none"}, "notes_on_the_results": {"notes": ["By Löwdin's projections, B1's p orbital along the axis of Vzz holds 0.65 electrons, and the two across it 0.83 each on average; B2's p orbital along the axis of Vzz holds 0.66 electrons, and the two across it 0.83 each on average. These counts move charge from anions to cations, so they compare only between sites with like neighbours, and to about 0.03 electron. In our tests an imbalance of under 0.2 electron followed the gradient poorly.", "Where the asymmetry is near 1, Vzz's sign and axis say little."]}, "run_times": {"this_property": ["r²SCAN single point with electric field gradients (36 atoms, 75 k-points): 13 s on 16 vCPUs (AMD EPYC).", "r²SCAN single point (36 atoms, 75 k-points): 19 s on 16 vCPUs (AMD EPYC).", "Together these used 8.5 vCPU-minutes."]}}